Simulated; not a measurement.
{"fragment": "NCCN", "formula": "C2N2", "face": "Mo(110)", "about": "Part of a survey of atoms and small clusters of C, B, Si and P, some with N or O, which a precursor or co-reactant might leave in the thermal atomic layer deposition of Mo on itself. The slab was cut from the crystal at rev-vdW-DF2's lattice (a = 3.149 Å), and is 6.7 Å thick, with its lowest 50% of atoms held. In rev-vdW-DF2's tests of this slab with Cl, CO and an adatom, a finer k-mesh than the energies' moved an energy of adsorption by up to 0.03 eV (1.5%), a wider cell (where the site was the same) by 0.02 eV (0.8%), and more held layers by 0.02 eV (0.9%), where the percentages are of those energies' mean size. ", "method": "Plane-wave PAW DFT. rev-vdW-DF2 made the structures and vibrations, from starts that learned potentials proposed, and r²SCAN+rVV10, optB88-vdW and RPBE are single points on those structures. optB88-vdW is close kin to rev-vdW-DF2, so their agreement shows little, and RPBE has no dispersion, so it binds large fragments too weakly. A star marks what is adsorbed. Each fragment is alone in its cell on a clean face, where a film that grows is crowded and rough. Energies are electronic, with no zero-point energy unless they say so. The slab is Mo64, with its lowest 32 atoms held, in a cell of 1.12 nm² by 22.5 Å, with a dipole correction. Its k-mesh is 2×2 shifted for structures and 3×3 for energies, which are extrapolated from a Gaussian smearing of 0.2 eV. Each energy had a search for lower electronic states. rev-vdW-DF2's also tested for a magnet, and the other methods have spin only where it found one. Free molecules and solids were relaxed in rev-vdW-DF2 too, in cells and meshes of their own, and each method has one cutoff for them and the slab. Atoms count as bonded within 1.22 times the sum of their covalent radii plus 0.1 Å, and hollows of different stacking aren't told apart. Wavenumbers are with the slab held still, so by the reduced mass the stretch of a bond to one of its atoms is too low, by up to about half where that atom is much the lighter.", "search": "The learned potential PET-MAD relaxed 112 starts, which were made by docking it at random sites. It then tried 64 changes to the lowest. Another learned potential relaxed 144 more starts. DFT relaxed 2 of the proposed structures.", "known_errors": ["Against 9 binding energies of H, O and small molecules on Ru, Rh and Ir, derived from measurements, the mean absolute error was 0.33 eV (29% of the mean size) in rev-vdW-DF2, 0.49 (43%) in r²SCAN+rVV10, 0.33 (29%) in optB88-vdW and 0.29 (25%) in RPBE. In rev-vdW-DF2, all of them were too strong. RPBE's error is mostly that of NH₃ and two alkanes, which it binds too weakly or not at all. In rev-vdW-DF2, 7 differences between them of over 0.2 eV (0.61 on average) were 25% off, and 100% had the right sign. So rev-vdW-DF2 missed our pass mark (0.2 eV and 25%, with differences under 50% off and 85% right in sign). Trends between faces are barely tested. No measured case had a halogen, a precursor or a large ligand, or was on Mo or a compound.", "No measured case had B, Si, P, a bare cluster or a C–C scission, and the error in an energy of formation grows with each atom.", "A random 75 early fragments were searched again, about three times as hard and from another seed. In rev-vdW-DF2 that found a state over 0.1 eV lower (3% of a mean formation energy) in 6 of them, by at most 0.8 eV. The larger ones among them had had about 50 to 65 starts on PET-MAD, where later ones have 112."], "first_starts_that_became_something_else_on_PET-MAD": {"CNCN*": 1}, "formation_energy_eV": {"reaction": "2 NH3(g) + 2 CH4(g) → NCCN* + 7 H2(g)", "rev-vdW-DF2": 1.91, "r²SCAN+rVV10": 2.25, "optB88-vdW": 1.96, "RPBE": 3.34, "range": "1.43 eV, 60% of their mean size (0.34 eV without RPBE)", "signs": "agree"}, "in_rev-vdW-DF2": {"bonded": "N to 3 Mo (×2); C to 3 Mo (×2)", "bonds_to_the_slab_Å": {"N1–Mo(s)": [2.1, 2.16, 2.21], "C2–Mo(s)": [2.21, 2.29, 2.39], "C3–Mo(s)": [2.21, 2.29, 2.39], "N4–Mo(s)": [2.1, 2.16, 2.21]}, "own_bonds_Å": {"N1–C2": 1.35, "C2–C3": 1.46, "C3–N4": 1.35}, "bader_charge_e": -2.3, "bader_charges_e": {"N1": -1.23, "C2": 0.09, "C3": 0.09, "N4": -1.23}, "work_function_eV": {"clean": 4.84, "with_it": 4.9}, "d_band_centre_of_the_bonded_atoms_when_clean_eV": -0.21, "largest_move_of_a_slab_atom_Å": 0.17, "wavenumbers_cm-1": "288 327 329 385 385 429 438 473 580 791 1188 1233", "poses_and_their_eV_above_it_on_the_structures_mesh": [["N to 3 Mo (×2); C to 3 Mo (×2)", 0.0], ["N to 3 Mo (×2); C to 2 Mo (×2)", 0.86]], "structure_Å": "N1 0.00 0.00 1.37; C2 -1.01 0.88 1.53; C3 -0.95 2.34 1.53; N4 -1.96 3.22 1.37; Mo(s) 1.36 -0.99 0.10; Mo(s) 0.53 1.68 0.04; Mo(s) -1.44 -0.98 0.09; Mo(s) -2.49 1.54 0.04; Mo(s) -0.52 4.20 0.09; Mo(s) -3.31 4.21 0.10"}, "run_times": ["a search for a fragment's poses with the learned potential PET-MAD (68 atoms): 338 s on 16 vCPUs (Intel Xeon).", "relaxations with a learned potential, and not DFT (68 atoms): 18 s on one shared H100.", "rev-vdW-DF2 relaxation of a slab, 3 runs (64 to 68 atoms): 29 to 113 s each on 16 vCPUs (AMD EPYC, Intel Xeon).", "rev-vdW-DF2 single point on a slab, with a search for lower electronic states, 3 runs (64 to 68 atoms): 19 to 396 s each on 16 vCPUs (AMD EPYC, Intel Xeon).", "r²SCAN+rVV10 single point on a slab, with a search for lower electronic states, 2 runs (64 to 68 atoms): 123 to 642 s each on 16 vCPUs (AMD EPYC, Intel Xeon).", "optB88-vdW single point on a slab, with a search for lower electronic states, 2 runs (64 to 68 atoms): 37 to 144 s each on 16 vCPUs (AMD EPYC, Intel Xeon).", "RPBE single point on a slab, with a search for lower electronic states, 2 runs (64 to 68 atoms): 32 to 58 s each on 16 vCPUs (AMD EPYC).", "rev-vdW-DF2 force constants of an adsorbate by finite differences in the DFT code (68 atoms): 283 s on 16 vCPUs (AMD EPYC)."]}